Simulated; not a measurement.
{"formula": "ScFeRuSi2", "space_group": "I-4m2", "property": "magnetic ground state among collinear orders", "method": {"name": "r²SCAN", "program": "dft", "known_error": "On metals of V to Ni other than oxides and halides in our tests, it told rightly whether a magnet has a net moment or is an antiferromagnet in 82 of 96, made strong magnets' net moments 14% too large on average, and gave moments to 13 of 22 that have no magnetic order. Its competing phases and elements may have used any of our builds. Put on one zero, their energies agreed within 0.13 meV per atom in nine of ten, but about one magnetic run in fifty ended in another state."}, "notes": ["The moments are spins alone, and a site's is that within a sphere whose radius is about 0.4 of its atom's shortest bond.", "r²SCAN puts the magnetic metals Cr, Fe and Co too low in energy beside many of their compounds, so one that has been made can seem unstable, most of all where that element is among its competing phases.", "Plain r²SCAN's moments in the antiferromagnetic metals that we tested were about right where the measured ones are large, but 1 to 2 μB too high where those are about 2 μB or less. Plain r²SCAN also gives moments, small or large, to many metals that have no magnetic order."], "caution": "Some of these results are doubtful; see the notes after them.", "structure": {"cell": {"a": 3.846, "c": 10.141}, "sites": [["Sc", "2a", 0, 0, 0], ["Fe", "2c", 0, 0.5, 0.25], ["Ru", "2d", 0, 0.5, 0.75], ["Si", "4e", 0, 0, 0.3847]], "relaxed_in": "r²SCAN", "starting_structure": "a calculated one from the Alexandria database"}, "values": {"magnetic_order": "antiferromagnetic", "kind_of_order_is_decided_in_this_method": true, "net_moment_μB_per_formula_unit": 0.0, "site_moments_μB": {"Fe": [2.48, -2.48]}, "list_of_orders": [{"order": "the ground state's order (spins opposed in half of the Fe–Fe pairs at 3.83 Å and half at 5.79 Å)", "energy_meV_per_magnetic_atom": -47}, {"order": "spins opposed in all of the Fe–Fe pairs at 3.83 Å and half at 5.79 Å", "energy_meV_per_magnetic_atom": -28}, {"order": "spins opposed in none of the Fe–Fe pairs at 3.83 Å and all at 5.79 Å", "energy_meV_per_magnetic_atom": -18.1}, {"order": "parallel spins", "energy_meV_per_magnetic_atom": 0}]}, "ground_state": {"method": "r²SCAN", "program": "dft", "energy_above_hull_meV_per_atom": 86}, "notes_on_the_results": {"notes": ["By their coarse meshes of k-points, the list's energies can be several meV off.", "Spins are opposed in half of the Fe–Fe pairs at 3.85 Å and in all at 5.44 Å. The spins form alternating (101) layers, 3.6 Å apart.", "This is the lowest state found from nine collinear starts. The list's distances and energies, per Fe, are from rougher runs with fewer k-points, on the structure relaxed from parallel spins. With the two compared states relaxed and with the full k-points, this state lies 53 meV per Fe below parallel spins. The list leaves out the state without moments, which lies at +629.", "In its magnetic order, a distortion shifts atoms by up to 0.01 Å, which is averaged out in the structure that is given."]}}